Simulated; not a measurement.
{"formula": "VRuPt2", "space_group": "P4/mmm", "property": "relaxed structure and formation energy", "method": {"name": "r²SCAN", "program": "dft", "known_error": "On magnetic metals in our tests, it missed measured formation enthalpies by 0.08 eV per atom and volumes by 2% on average. Its competing phases and elements may have used any of our builds. Put on one zero, their energies agreed within 0.13 meV per atom in nine of ten, but about one magnetic run in fifty ended in another state."}, "notes": ["A learned potential took the relaxation's first steps, and DFT finished it. No distortion of lower symmetry was looked for, except any that an order of spins or orbitals brings, so the crystal may be unstable against one.", "The values with spin–orbit coupling rest on a further run, with no atom moved and the spins started along c. All the others leave it out.", "The hull is built from a list of measured and predicted phases of these elements, in the same method. Most of those were relaxed by a learned potential and then loosely by DFT, which in a few left the potential's cell as it was.", "In our tests the cohesive energies of 22 transition metals missed by 0.4 eV per atom on average, and a compound carries its elements' errors in proportion.", "The states at the Fermi level are averaged over about 0.1 eV.", "The formation energy is relative to bcc V, hcp Ru and fcc Pt.", "Our list of phases has no other structure of this formula, so none was compared.", "r²SCAN can give a metal moments that are too large, or that the real one lacks, and can choose the wrong order."], "values": {"formation_energy_eV_per_atom": -0.433, "energy_above_hull_meV_per_atom": 28, "cohesive_energy_eV_per_atom": 6.02, "band_gap_eV": 0.0, "states_at_fermi_level_per_eV_per_atom": 0.69, "unenhanced_sommerfeld_coefficient_mJ_per_K2_per_mol_of_atoms": 1.63, "density_g_per_cm3": 15.82, "volume_Å3_per_atom": 14.23, "magnetic_order": "ferrimagnetic", "kind_of_order_is_decided_in_this_method": true, "net_moment_μB_per_formula_unit": 0.42, "formation_energy_with_spin_orbit_eV_per_atom": -0.431, "band_gap_with_spin_orbit_eV": 0.0, "states_at_fermi_level_with_spin_orbit_per_eV_per_atom": 0.69, "dimensions_of_bonding": 3, "is_polar": false, "nearest_neighbours_Å": {"Pt–Pt": 2.68, "V–Ru": 2.68}, "neighbours": {"V": "4 Ru at 2.68 Å and 8 Pt at 2.74 Å [cuboctahedron]", "Ru": "4 V at 2.68 Å and 8 Pt at 2.74 Å [cuboctahedron]", "Pt": "4 Pt at 2.68 Å, 4 V at 2.74 Å and 4 Ru at 2.74 Å [cuboctahedron]"}, "shortest_distances_of_other_pairs_Å": {"V–V": 3.79, "Ru–Ru": 3.79}, "lowest_mixture_of_other_formulas": [{"formula": "VPt2", "space_group": "Immm", "share_of_atoms": 0.75, "formation_energy_eV_per_atom": -0.615, "structure_is_from": "the Materials Project"}, {"formula": "Ru", "share_of_atoms": 0.25}], "energy_above_that_mixture_meV_per_atom": 28}, "structure": {"cell": {"a": 3.794, "c": 3.955}, "sites": [["V", "1a", 0, 0, 0], ["Ru", "1c", 0.5, 0.5, 0], ["Pt", "2e", 0, 0.5, 0.5]], "relaxed_in": "r²SCAN", "before_relaxation": {"source": "a calculated one from the Alexandria database", "space_group": "P4/mmm", "cell": {"a": 3.815, "c": 3.979}, "sites": [["V", "1a", 0, 0, 0], ["Ru", "1c", 0.5, 0.5, 0], ["Pt", "2e", 0, 0.5, 0.5]]}}, "run_times": {"relaxation_and_ground_state": ["The learned potential PET-OMat, first guess at the structure, which DFT may not use (4 atoms): 9 s on 4 vCPUs (AMD EPYC).", "r²SCAN single point, 2 runs (spin-polarised): 11 s (4 atoms, 150 k-points) and 99 s (8 atoms, 384 k-points, light settings) on 4 vCPUs (AMD EPYC).", "r²SCAN relaxation (4 atoms, 640 k-points, spin-polarised, 4 steps): 13 s on 4 vCPUs (AMD EPYC).", "r²SCAN relaxation (4 atoms, 3,564 k-points, spin-polarised, 4 steps): 12 s on 16 vCPUs (AMD EPYC).", "r²SCAN single point, 10 runs (light settings): from 6 s (4 atoms, 768 k-points) to 56 s (8 atoms, 384 k-points, spin-polarised) on 4 vCPUs (AMD EPYC), summing to 3.1 min.", "r²SCAN single point with band energies (4 atoms, 3,564 k-points, bands at 322 k-points, spin-polarised): 12 s on 16 vCPUs (AMD EPYC).", "r²SCAN single point with density of states (4 atoms, 2,662 k-points, spin-polarised): 26 s on 4 vCPUs (AMD EPYC).", "r²SCAN+SOC single point with density of states (4 atoms, 2,662 k-points): 22 s on 16 vCPUs (AMD EPYC).", "Together these used 35 vCPU-minutes."]}}